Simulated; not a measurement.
{"formula": "NaLiTi2O4", "space_group": "P1", "property": "effective masses", "method": {"name": "r²SCAN+U without spin–orbit coupling or phonons, as the bare bands' conductivity masses, averaged over each edge's carriers at 300 K", "program": "The DFT code and BoltzTraP2 26.3.1"}, "notes": ["A carrier's mass is the harmonic mean over directions.", "The distance to the next band is the least at one k-point, among the states within 0.1 eV of the edge.", "The moments are held in their order, which a real crystal may have lost at 300 K. Another order, even of nearly the same energy, can halve or double a heavy mass.", "These masses can depend strongly on the U, and with the same U two codes differed by a quarter in one of our tests. Real carriers in such a crystal may hop as small polarons, which are left out.", "The remaining notes are on the crystal's structure and ground state.", "The crystal's structure is within 0.1 Å of space group P-1.", "r²SCAN+U can choose the wrong magnetic order, or give one to a crystal that really has none.", "A U can give moments to a compound with one d electron that really has none, as it does the metal SrVO₃, and VO₂, whose ions really pair.", "With a U, an order of the d orbitals can distort a crystal far more than it really does."], "caution": "Some of these results are doubtful; see the notes after them.", "structure": {"cell": {"a": 3.041, "b": 5.278, "c": 5.46, "alpha": 70.56, "beta": 88.66, "gamma": 89.86}, "sites": [["Na", "1a", 0, 0, 0], ["Li", "1a", 0.5154, 0.498, 0.0022], ["Ti", "1a", 0.0017, 0.5012, 0.5002], ["Ti", "1a", 0.4929, 0.0022, 0.4999], ["O", "1a", 0.028, 0.2374, 0.2825], ["O", "1a", 0.486, 0.7266, 0.2865], ["O", "1a", 0.5147, 0.2751, 0.7147], ["O", "1a", 0.9604, 0.7668, 0.7149]], "relaxed_in": "r²SCAN+U (U = 1.4 eV on Ti)", "starting_structure": "a calculated one, made by putting other elements into a structure from the Materials Project or the Crystallography Open Database and relaxing it with the learned potential PET-OMat"}, "values": {"electron_mass_mₑ": 1.5, "electron_masses_by_direction_mₑ": {"along a": 0.86, "at 11° from [01−1]": 1.6, "at 9° from [011]": 4.0}, "electron_density_of_states_mass_mₑ": 1.7, "effective_density_of_conduction_states_at_300_K_per_cm3": 5.5e+19, "distance_to_the_next_conduction_band_of_its_spin_eV": 0.6, "hole_mass_mₑ": 10, "hole_masses_by_direction_mₑ": {"at 6° from b": 4.9, "at 7° from the normal to the ab plane": 18, "at 2° from a": 25}, "hole_density_of_states_mass_mₑ": 9.3, "effective_density_of_valence_states_at_300_K_per_cm3": 7.1e+20, "distance_to_the_next_valence_band_of_its_spin_eV": 0.27}, "ground_state": {"method": "r²SCAN+U", "program": "dft", "energy_above_hull_meV_per_atom": 29, "magnetic_order": "antiferromagnetic"}, "notes_on_the_results": {"notes": ["The gap of these bands, 0.96 eV, is well under HSE06's, 1.73, but HSE06 can overstate the gaps of such compounds, so either may be the nearer.", "The magnetic cell is twice as large as the crystal's primitive cell. That folds the bands, so the next band can be the same one, brought from another wavevector.", "The remaining notes are on the crystal's structure and ground state.", "The crystal's relaxation began in space group P2/m with 8 atoms in the primitive cell, and didn't keep that symmetry."], "on_the_method": {"known_error": "We have no test on magnets or on bands as narrow as its holes', whose masses depend strongly on the functional and the U, and whose real carriers often hop as small polarons."}}, "run_times": {"this_property": ["r²SCAN+U single point with band energies, 5 runs (16 atoms, 216 k-points, spin-polarised): from 37 s (bands at 175 k-points) to 1.7 min (bands at 320 k-points) on 16 vCPUs (Intel Xeon), summing to 5.2 min.", "BoltzTraP2, band interpolation and Boltzmann transport (16 atoms, 6 bands, 611 irreducible k-points): 22 s on 4 vCPUs (Intel Xeon).", "Together these used 84 vCPU-minutes."]}}